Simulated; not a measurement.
{"formula": "AgGa3As2Se2", "space_group": "P-4m2", "property": "dielectric response", "method": {"name": "r²SCAN perturbation theory, at 0 K", "program": "dft"}, "notes": ["In our tests on crystals that have gaps under 1.5 eV and no Pb or Bi, the electronic permittivity was up to 40% off.", "The indices and the reflectance, at normal incidence, hold well below the gap and above the vibrations, and the polarisability is by Clausius and Mossotti's relation. A single permittivity is a mean over directions, and the single index and the reflectance follow from the mean electronic permittivity. The principal indices are listed lowest first, and the birefringence is their spread.", "Tensors have x along a and y in the plane of a and b, and a Born tensor is that of the atom at its site's listed position, with a row for each direction of the field. An element's sites are numbered in the structure's order.", "The listed frequencies are harmonic, at Γ and transverse, with each degenerate set given once. Stability away from Γ wasn't calculated.", "The static permittivity is for a cell that keeps its shape, so it leaves out any part from a piezoelectric strain.", "The remaining notes are on the crystal's structure and ground state.", "r²SCAN puts Cu's and Ag's filled d levels too high, so such a compound's gap is typically 0.6 to 1.1 eV too narrow, and can close."], "caution": "Some of these results are doubtful; see the notes after them.", "values": {"static_permittivity": 12.5, "electronic_permittivity": 9.89, "ionic_permittivity": 2.58, "refractive_index": 3.15, "principal_refractive_indices": [3.077, 3.179, 3.179], "birefringence": 0.102, "reflectance_below_the_gap": 0.268, "electronic_polarisability_Å3_per_formula_unit": 34.1, "static_permittivity_tensor": [[13.1, 0, 0], [0, 13.1, 0], [0, 0, 11.2]], "electronic_permittivity_tensor": [[10.1, 0, 0], [0, 10.1, 0], [0, 0, 9.47]], "born_charges_e": [{"site": "Ag", "mean": 1.37, "tensor": [[1.21, 0, 0], [0, 1.21, 0], [0, 0, 1.7]]}, {"site": "Ga1", "mean": 1.89, "tensor": [[2.02, 0, 0], [0, 2.02, 0], [0, 0, 1.63]]}, {"site": "Ga2", "mean": 2.41, "tensor": [[2.5, 0, 0], [0, 2.71, 0], [0, 0, 2.01]]}, {"site": "As", "mean": -1.94, "tensor": [[-2.25, 0, 0], [0, -1.86, 0], [0, 0, -1.71]]}, {"site": "Se", "mean": -2.1, "tensor": [[-2.93, 0, 0], [0, -1.41, 0], [0, 0, -1.97]]}], "infrared_active_frequencies_cm-1": [33, 61, 79, 105, 137, 167, 213, 253, 253, 263, 273], "permittivity_that_each_adds": [0.09, 0.09, 0.0, 0.08, 0.38, 0.13, 0.8, 0.01, 0.15, 0.64, 0.22], "other_optical_frequencies_cm-1": [110, 210, 278], "highest_polar_longitudinal_frequency_cm-1": 285}, "structure": {"cell": {"a": 3.992, "c": 11.979}, "sites": [["Ag", "1a", 0, 0, 0], ["Ga", "1d", 0, 0, 0.5], ["Ga", "2f", 0.5, 0.5, 0.2637], ["As", "2g", 0, 0.5, 0.3815], ["Se", "2g", 0, 0.5, 0.855]], "relaxed_in": "r²SCAN", "starting_structure": "a calculated one, made by putting other elements into a structure from the Materials Project or the Crystallography Open Database and relaxing it with the learned potential PET-OMat"}, "ground_state": {"method": "r²SCAN", "program": "dft", "energy_above_hull_meV_per_atom": 16, "magnetic_order": "none"}, "notes_on_the_results": {"notes": ["The k-mesh may be coarse for the vibrations. It wasn't refined further, since a small error in their forces would change the static permittivity by under 4%.", "The least direct gap is only 0.45 eV in r²SCAN, whose gaps are usually too narrow, so the electronic permittivity and the figures that follow from it may be too large. In our tests r²SCAN's ε∞ was 7% above measurement in GaAs, but 29% in Cu₂O, whose band edge has d states.", "Of the 2.58 that the ions add to the mean permittivity, 0.80 comes from the vibration at 213 cm⁻¹ (kinetic energy 50% Se and 50% Ga), 0.64 from that at 263 cm⁻¹ (52% As and 48% Ga) and 0.38 from that at 137 cm⁻¹ (73% Se and 24% Ag). The polar vibrations' mean frequency, weighted by what each adds and taken over inverse squares, is 169 cm⁻¹. That leaves out those under 61 cm⁻¹, which together add only 0.09.", "The lowest optical vibration's kinetic energy is 57% Ag, 21% Se and 14% Ga, and the highest one's 58% Ga, 26% As and 16% Se."], "on_the_method": {"known_error": "In our tests against measurements, in r²SCAN, electronic permittivities over 5, in transition metals' compounds, were typically 16% too high (12 crystals), and static ones under 20 in those compounds were 13% off (10, mostly measured at room temperature)."}}, "run_times": {"this_property": ["r²SCAN DFPT Γ-point phonons, permittivity and Born charges with their ground state (8 atoms, 196 k-points, further k-points of its own for the field's response): 1.8 min on 16 vCPUs (AMD EPYC)."]}}